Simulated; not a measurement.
{"material": "amorphous SiO₂/largely crystalline HfO₂ with an oxide layer of 75% Th and 25% Ba", "family": "dipole layers between amorphous silica and largely crystalline hafnia", "design": {"dopant": "Th", "codopant": "Ba", "share": 25}, "added_cations_1e14_per_cm2": {"Ba": 1.81, "Th": 5.44}, "method": "Learned potentials made this structure. NEP89 quenched the two films, and PET-MAD relaxed them, and then, with every mass set to 25 u, melted the middle of the stack at 5000 K, held it at 3200 K for 4.5 ps, cooled it to 1400 K in 9 ps and then to 100 K, and relaxed it. r²SCAN at 500 eV (PAW, Γ point, dipole correction) then relaxed it for up to 12 steps, towards 0.12 eV/Å. Atoms tagged 0 stayed where the potentials put them, and those tagged 2 moved as one body. The undoped stacks' and crystalline oxides' values were calculated beforehand in the DFT code, with the same PAW files. A threshold shift is the vacuum step of a blank, which is the same stack with a layer of HfO₂, less this stack's.", "check_against_measurements": "This method missed its check: for six elements, differences between mean shifts were 0.32 V off, where 0.25 was allowed and predicting no change gives 0.44. That supports a large change's direction, and not its size. The other quantities are unchecked. No measured shift was compared for Ba. No measured shift was compared for Th.", "limits": "There is no silicon channel, gate metal or fixed charge, and the layer was put at the interface by hand. The potentials have no explicit long-range electrostatics. PET-MAD's energies favour large dipoles more than r²SCAN's do, so it probably exaggerates differences between layers. The slab's free faces can set its gap. The melt's height is fixed by an assumed volume for each oxide, which the added thickness mostly repeats.", "note": "This is one small glass. Its step scatters from glass to glass by 0.6 to 1.2 V, depending on the layer, so only the mean of many is a prediction. A state's shares are as the DFT code divides it among the atoms, and another division would give other shares.", "zero_of_the_shifts": "The blank only adds HfO₂ to HfO₂, which should shift nothing, yet its vacuum step lies 0.26 ± 0.05 V from that of the stack with no layer, for an unknown cause. So the zero of these shifts is unsure by about that much, and those from the blank were mostly more negative than the measured ones.", "threshold_shift_of_all_cells_V": {"mean": -0.793, "standard_error": 0.072, "cells": 128, "mean_from_the_stack_with_no_layer": -0.529}, "r2SCAN": {"vacuum_step_hafnia_less_silica_eV": 0.206, "slab_gap_eV": 3.429, "highest_filled_state_shares": {"O": 0.94, "Si": 0.0, "Hf": 0.05, "Th": 0.0, "Ba": 0.0}, "lowest_empty_state_shares": {"O": 0.64, "Si": 0.26, "Hf": 0.0, "Th": 0.08, "Ba": 0.01}, "threshold_shift_V": -1.814, "largest_force_left_eV_per_angstrom": 0.186, "dopants": {"Ba": {"effective_coordination_number": 4.96, "oxygen_bond_angstrom": 2.666, "share_of_its_oxygens_on_Si": 0.4, "share_of_its_oxygens_on_Hf": 0.5}, "Th": {"effective_coordination_number": 5.11, "oxygen_bond_angstrom": 2.3, "share_of_its_oxygens_on_Si": 0.36, "share_of_its_oxygens_on_Hf": 0.45}}, "Si_O_Si_bridges": 43, "oxygens_on_one_Si": 10, "O_O_bonds": 0}, "structure_from_the_learned_potentials": {"cell_angstrom": [10.5, 10.5, 30.0], "elements": "O O O Si O Si O Si O O O Si Si O Si O Si O O Si O O O Si Si O O O Si Si O Si O Si O Si O Si O Si O O Si O Si O O O O Si O O O O O O O O O O Si O Si O Si O O O O O Si O Hf Hf O Hf O O O O O O Hf O Hf Hf O Hf O Hf O O O O O Hf Hf Hf O O Hf O Hf O O O O Hf Hf O O O Hf O O O Hf O O Hf O O O Hf O O O O O O Hf O Hf O O O Hf O O Hf O O Hf O Th Ba O O O O Th O Th O Th O O O Ba O O Th O Th O O", "tags": "1110100110100011111010010000001110010101011001001011010100111100100011102221121221221211112211121112121211212121221211222122212121112122121212211111111111111111111111", "positions_angstrom": [[2.685, 5.986, 10.192], [3.127, 4.399, 12.159], [4.67, 0.222, 9.961], [3.048, 6.274, 8.61], [5.726, 5.785, 9.816], [3.704, 4.766, 6.144], [3.866, 1.414, 7.655], [3.511, 0.222, 11.092], [10.237, 9.756, 9.859], [5.513, 8.206, 5.53], [6.791, 5.213, 12.157], [8.765, 9.824, 6.462], [5.03, 0.634, 8.472], [2.208, 0.648, 5.706], [9.631, 8.201, 15.987], [7.101, 2.368, 18.933], [5.634, 7.258, 9.151], [6.112, 10.33, 12.216], [8.433, 1.265, 10.019], [8.962, 6.721, 6.654], [4.508, 6.558, 12.24], [8.94, 5.704, 7.933], [10.147, 10.12, 5.618], [3.023, 6.021, 11.815], [7.987, 1.631, 8.449], [7.657, 6.452, 5.683], [0.04, 3.918, 9.09], [5.44, 9.821, 7.58], [5.764, 9.775, 5.973], [8.961, 4.293, 8.73], [8.626, 9.446, 16.289], [6.713, 8.97, 11.624], [0.696, 1.563, 9.04], [3.611, 1.467, 6.054], [2.461, 5.691, 5.541], [5.932, 6.368, 12.992], [8.666, 0.412, 7.652], [10.077, 2.143, 12.632], [1.766, 6.825, 7.788], [0.99, 10.483, 9.169], [6.324, 6.992, 7.727], [7.902, 4.3, 9.996], [3.651, 3.236, 11.163], [6.371, 1.542, 8.522], [6.106, 6.777, 6.122], [2.211, 10.4, 10.192], [8.414, 3.063, 7.8], [5.112, 5.533, 5.718], [3.449, 9.67, 12.283], [1.471, 6.856, 6.179], [6.167, 8.338, 10.212], [8.267, 9.258, 11.287], [4.819, 0.511, 5.378], [0.313, 8.423, 14.836], [8.879, 8.308, 7.058], [5.297, 3.468, 10.849], [3.632, 4.993, 7.765], [3.628, 3.132, 5.732], [1.966, 6.862, 12.685], [0.439, 2.899, 11.445], [9.161, 10.493, 10.788], [6.676, 7.823, 12.802], [1.202, 9.896, 6.124], [1.726, 8.403, 5.645], [6.451, 4.661, 10.664], [1.096, 9.805, 7.729], [4.09, 7.516, 8.808], [7.354, 10.024, 5.646], [3.971, 0.054, 15.296], [2.577, 3.184, 9.924], [0.968, 2.893, 9.912], [10.402, 6.494, 5.912], [4.144, 9.354, 24.188], [9.401, 9.349, 24.2], [5.291, 0.601, 24.622], [3.171, 9.372, 20.484], [2.007, 2.205, 18.8], [0.365, 2.349, 22.804], [1.944, 9.389, 18.82], [5.616, 5.852, 22.803], [5.287, 4.103, 24.618], [1.709, 7.706, 20.982], [4.14, 5.85, 24.188], [8.147, 2.349, 22.617], [5.781, 0.549, 19.341], [1.482, 0.601, 23.086], [4.634, 9.342, 18.916], [0.628, 7.811, 19.177], [5.974, 0.538, 17.227], [8.329, 5.693, 20.528], [0.368, 9.35, 22.805], [8.142, 5.852, 22.617], [1.697, 0.619, 20.901], [0.209, 1.117, 16.898], [4.577, 5.856, 18.894], [1.477, 7.599, 23.082], [5.666, 4.061, 19.177], [3.032, 2.42, 20.468], [6.964, 7.526, 20.895], [2.851, 0.605, 24.561], [0.807, 0.672, 18.868], [0.044, 7.595, 24.616], [3.024, 5.803, 20.446], [5.287, 7.601, 24.619], [1.835, 4.104, 21.005], [7.236, 0.567, 20.925], [8.105, 0.601, 24.579], [5.683, 7.602, 19.197], [4.142, 2.35, 24.19], [4.301, 0.612, 20.738], [2.89, 5.847, 22.599], [5.271, 2.806, 14.491], [1.478, 4.099, 23.083], [2.896, 9.361, 22.6], [4.595, 2.277, 18.836], [5.622, 9.354, 22.809], [8.385, 2.501, 20.502], [6.024, 5.959, 14.529], [2.847, 4.102, 24.556], [9.399, 2.346, 24.2], [0.362, 5.848, 22.8], [4.215, 7.591, 20.668], [8.102, 7.601, 24.574], [6.732, 4.101, 23.099], [0.044, 4.098, 24.618], [7.243, 5.638, 18.784], [2.894, 2.348, 22.6], [6.075, 7.47, 17.086], [2.848, 7.603, 24.551], [9.515, 1.547, 19.213], [8.357, 9.153, 20.506], [7.109, 0.608, 14.877], [9.396, 5.847, 24.199], [10.024, 9.617, 19.588], [8.101, 4.1, 24.573], [8.151, 9.358, 22.618], [0.437, 3.008, 15.72], [0.048, 0.598, 24.62], [9.464, 7.3, 20.266], [6.736, 0.602, 23.103], [7.141, 9.343, 18.987], [5.621, 2.351, 22.81], [6.732, 7.602, 23.1], [1.823, 6.188, 18.87], [2.428, 9.048, 14.121], [10.052, 6.048, 13.345], [5.609, 4.085, 17.059], [0.463, 2.098, 13.972], [9.859, 0.607, 12.117], [3.627, 1.728, 11.787], [8.397, 1.156, 17.044], [6.918, 4.083, 20.939], [5.837, 9.266, 15.74], [0.481, 4.896, 15.264], [4.292, 2.133, 16.378], [9.473, 4.149, 20.394], [3.83, 7.922, 15.148], [8.858, 3.165, 16.234], [2.708, 5.802, 16.512], [8.647, 2.838, 12.886], [10.413, 7.69, 17.314], [7.212, 5.502, 16.39], [8.65, 6.971, 15.457], [6.596, 1.829, 13.196], [2.4, 3.171, 16.171], [4.264, 4.089, 20.613]]}, "structure_after_r2SCAN": {"cell_angstrom": [10.5, 10.5, 30.0], "elements": "O O O Si O Si O Si O O O Si Si O Si O Si O O Si O O O Si Si O O O Si Si O Si O Si O Si O Si O Si O O Si O Si O O O O Si O O O O O O O O O O Si O Si O Si O O O O O Si O Hf Hf O Hf O O O O O O Hf O Hf Hf O Hf O Hf O O O O O Hf Hf Hf O O Hf O Hf O O O O Hf Hf O O O Hf O O O Hf O O Hf O O O Hf O O O O O O Hf O Hf O O O Hf O O Hf O O Hf O Th Ba O O O O Th O Th O Th O O O Ba O O Th O Th O O", "tags": "1110100110100011111010010000001110010101011001001011010100111100100011102221121221221211112211121112121211212121221211222122212121112122121212211111111111111111111111", "positions_angstrom": [[2.698, 5.928, 10.166], [3.134, 4.317, 12.129], [4.711, 0.184, 9.955], [3.048, 6.274, 8.61], [5.686, 5.702, 9.724], [3.704, 4.766, 6.144], [3.866, 1.414, 7.655], [3.518, 0.148, 11.062], [10.279, 9.826, 9.914], [5.513, 8.206, 5.53], [6.822, 5.153, 12.063], [8.765, 9.824, 6.462], [5.03, 0.634, 8.472], [2.208, 0.648, 5.706], [9.546, 7.914, 15.608], [7.143, 1.873, 18.588], [5.622, 7.21, 9.15], [6.176, 10.258, 12.197], [8.402, 1.246, 10.018], [8.962, 6.721, 6.654], [4.567, 6.45, 12.154], [8.94, 5.704, 7.933], [10.147, 10.12, 5.618], [3.078, 5.93, 11.772], [7.987, 1.631, 8.449], [7.657, 6.452, 5.683], [0.04, 3.918, 9.09], [5.44, 9.821, 7.58], [5.764, 9.775, 5.973], [8.961, 4.293, 8.73], [8.395, 9.084, 15.709], [6.738, 8.884, 11.628], [0.702, 1.584, 8.899], [3.611, 1.467, 6.054], [2.461, 5.691, 5.541], [5.966, 6.246, 12.957], [8.666, 0.412, 7.652], [10.126, 2.121, 12.628], [1.766, 6.825, 7.788], [0.997, 10.523, 9.143], [6.324, 6.992, 7.727], [7.888, 4.256, 9.964], [3.656, 3.145, 11.144], [6.371, 1.542, 8.522], [6.106, 6.777, 6.122], [2.249, 10.44, 10.098], [8.414, 3.063, 7.8], [5.112, 5.533, 5.718], [3.422, 9.52, 12.162], [1.471, 6.856, 6.179], [6.158, 8.243, 10.238], [8.275, 9.161, 11.196], [4.819, 0.511, 5.378], [0.253, 8.196, 14.524], [8.879, 8.308, 7.058], [5.3, 3.393, 10.787], [3.632, 4.993, 7.765], [3.628, 3.132, 5.732], [2.034, 6.765, 12.639], [0.508, 2.714, 11.372], [9.116, 10.464, 10.798], [6.667, 7.743, 12.821], [1.202, 9.896, 6.124], [1.726, 8.403, 5.645], [6.423, 4.61, 10.594], [1.096, 9.805, 7.729], [4.09, 7.516, 8.808], [7.354, 10.024, 5.646], [4.067, -0.326, 15.001], [2.606, 3.15, 9.873], [1.002, 2.858, 9.841], [10.402, 6.494, 5.912], [4.22, 8.83, 23.836], [9.477, 8.825, 23.848], [5.367, 0.077, 24.27], [3.212, 8.861, 20.118], [1.909, 1.786, 18.516], [0.441, 1.825, 22.451], [2.007, 8.903, 18.417], [5.692, 5.328, 22.451], [5.363, 3.579, 24.265], [1.756, 7.185, 20.598], [4.216, 5.326, 23.835], [8.223, 1.825, 22.265], [5.832, 0.028, 18.994], [1.558, 0.077, 22.733], [4.697, 8.803, 18.553], [0.69, 7.325, 18.773], [6.076, 0.02, 16.905], [8.428, 5.167, 20.206], [0.444, 8.826, 22.453], [8.218, 5.328, 22.264], [1.784, 0.092, 20.546], [0.225, 0.645, 16.582], [4.641, 5.33, 18.578], [1.553, 7.075, 22.729], [5.719, 3.535, 18.867], [3.066, 1.911, 20.099], [7.051, 6.993, 20.581], [2.927, 0.081, 24.209], [0.825, 0.168, 18.541], [0.12, 7.071, 24.263], [3.042, 5.293, 20.074], [5.362, 7.077, 24.266], [1.887, 3.619, 20.646], [7.278, 0.053, 20.574], [8.181, 0.077, 24.226], [5.758, 7.074, 18.935], [4.217, 1.826, 23.838], [4.357, 0.096, 20.361], [2.966, 5.323, 22.246], [5.172, 2.715, 13.93], [1.554, 3.575, 22.731], [2.972, 8.837, 22.248], [4.616, 1.78, 18.438], [5.698, 8.83, 22.456], [8.425, 1.979, 20.169], [6.03, 5.762, 14.452], [2.923, 3.578, 24.204], [9.475, 1.822, 23.848], [0.438, 5.324, 22.448], [4.274, 7.08, 20.345], [8.178, 7.077, 24.221], [6.808, 3.577, 22.747], [0.12, 3.574, 24.266], [7.304, 5.132, 18.49], [2.97, 1.824, 22.247], [6.156, 6.93, 16.861], [2.924, 7.079, 24.198], [9.513, 0.981, 18.886], [8.434, 8.634, 20.165], [7.168, 1.092, 14.77], [9.472, 5.323, 23.847], [10.16, 9.121, 19.427], [8.177, 3.576, 24.221], [8.227, 8.834, 22.265], [0.698, 2.764, 15.715], [0.124, 0.074, 24.268], [9.507, 6.765, 19.795], [6.812, 0.078, 22.75], [7.201, 8.812, 18.662], [5.697, 1.827, 22.457], [6.807, 7.078, 22.748], [1.907, 5.737, 18.435], [2.453, 8.787, 14.041], [10.251, 5.626, 13.22], [5.796, 3.615, 16.71], [0.565, 1.945, 13.903], [9.591, 0.628, 12.193], [3.597, 1.645, 11.742], [8.458, 0.88, 16.69], [6.977, 3.563, 20.595], [5.878, 8.675, 15.582], [0.794, 4.602, 15.173], [4.622, 1.715, 15.903], [9.529, 3.604, 20.012], [3.885, 7.589, 15.029], [9.087, 3.034, 16.217], [3.242, 5.321, 16.19], [8.828, 3.036, 12.866], [10.235, 7.516, 17.014], [7.482, 5.0, 16.188], [8.729, 6.559, 15.096], [6.743, 1.887, 12.863], [2.67, 2.72, 15.972], [4.315, 3.565, 20.275]]}, "run_times": ["melt and quench of 2 cells with the learned potential PET-MAD, 64 runs (166 atoms): 2,287 to 4,981 s each on 4 vCPUs (AMD EPYC, Intel Xeon).", "r²SCAN relaxation, 128 runs (166 atoms): 161 to 1,592 s each on 16 vCPUs (AMD EPYC, Intel Xeon).", "HSE06 single point, 4 runs (166 atoms): 442 to 631 s each on 16 vCPUs (AMD EPYC)."]}